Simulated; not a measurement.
{"formula": "GaGeTe", "space_group": "R-3m", "property": "relaxed structure and formation energy", "method": {"name": "r²SCAN+rVV10", "program": "our DFT code", "known_error": "On layered crystals in our tests, it missed measured formation enthalpies by 0.08 eV per atom and volumes by 1.9% on average. Its competing phases and elements may have used one too. Put on one zero, their energies agreed within 0.13 meV per atom in nine of ten, but about one magnetic run in fifty ended in another state."}, "notes": ["A learned potential took the relaxation's first steps, and DFT finished it. No distortion of lower symmetry was looked for, except any that an order of spins or orbitals brings, so the crystal may be unstable against one.", "The values with spin–orbit coupling rest on a further run, with no atom moved. All the others leave it out.", "The hull is built from a list of measured and predicted phases of these elements, in the same method. Most of those were relaxed by a learned potential and then loosely by DFT, which in a few left the potential's cell as it was.", "The formation energy is relative to α-Ga, diamond Ge and trigonal Te.", "Our list of phases has no other structure of this formula, so none was compared.", "Without spin–orbit coupling, a narrow gap in r²SCAN+rVV10 of a compound of Sb, Te, Hg or Tl can be too wide as well as too narrow."], "caution": "Some of these results are doubtful; see the notes after them.", "structure": {"cell": {"a": 4.05, "c": 35.078}, "sites": [["Ga", "6c", 0, 0, 0.2472], ["Ge", "6c", 0, 0, 0.178], ["Te", "6c", 0, 0, 0.3835]], "relaxed_in": "r²SCAN+rVV10", "before_relaxation": {"source": "a calculated one from the Materials Project", "space_group": "R-3m", "cell": {"a": 4.072, "c": 36.015}, "sites": [["Ga", "6c", 0, 0, 0.2454], ["Ge", "6c", 0, 0, 0.1778], ["Te", "6c", 0, 0, 0.3864]]}}, "values": {"formation_energy_eV_per_atom": -0.28, "energy_above_hull_meV_per_atom": 0, "cohesive_energy_eV_per_atom": 3.48, "band_gap_eV": 0.53, "gap_is_direct": true, "least_direct_gap_eV": 0.53, "density_g_per_cm3": 5.4, "volume_Å3_per_atom": 27.68, "magnetic_order": "none", "formation_energy_with_spin_orbit_eV_per_atom": -0.275, "band_gap_with_spin_orbit_eV": 0.46, "least_direct_gap_with_spin_orbit_eV": 0.46, "dimensions_of_bonding": 2, "is_polar": false, "nearest_neighbours_Å": {"Ga–Ge": 2.43, "Ga–Te": 2.66}, "neighbours": {"Ga": "1 Ge at 2.43 Å and 3 Te at 2.66 Å [GaTe₃, with angles of 99°]", "Ge": "1 Ga at 2.43 Å and 3 Ge at 2.47 Å", "Te": "3 Ga at 2.66 Å [TeGa₃ trigonal pyramid]"}, "lowest_mixture_of_other_formulas": [{"formula": "GaTe", "space_group": "C2/m", "share_of_atoms": 0.667, "formation_energy_eV_per_atom": -0.416, "structure_is_from": "the Materials Project"}, {"formula": "Ge", "share_of_atoms": 0.333}], "energy_above_that_mixture_meV_per_atom": -3}, "measured": ["Measured: density 5.3 g/cm³ (rhombohedral, directly measured, below X-ray density)."], "repeats": [{"of": "relaxation and ground state", "report": ["VASP relaxed GaGeTe again in r²SCAN+rVV10, from our DFT code's structure but with its own starting spins, with VASP's own PAW files and energies of the elements. Our DFT code's values are in brackets.", "It has space group R-3m, with a = 4.053 Å (4.050 Å), c = 35.132 Å (35.078 Å), and no atom shifted by more than 0.004 Å within the cell.", "Formation energy: −0.278 eV per atom (−0.280).", "Volume: 27.77 Å³ per atom (27.68).", "Gap: 0.51 eV (0.53)."], "run_times": {"this_calculation": ["The learned potential PET-OMat, finite-difference Hessian to precondition DFT's relaxation, 2 runs (6 atoms): 7 to 9 s each on 4 vCPUs."]}}], "notes_on_the_results": {"notes": ["With a gap as narrow as this crystal's, r²SCAN+rVV10 can put the wrong valley lowest, as it does in Ge.", "The strongest bonds, judged by their lengths, form layers, and the shortest contact between those is Te–Te at 4.23 Å.", "The relaxed crystal is itself among the listed phases, one from the Materials Project, and the Materials Project or the COD lists a sample in its space group.", "No moments survive from a start with parallel spins.", "The band gap is direct, at the zone-boundary point k = (0, 0, 1.5). Here k is in the reciprocal axes of the conventional cell."]}, "run_times": {"relaxation_and_ground_state": ["Our DFT code, r²SCAN+rVV10 single point, 2 runs (6 atoms): 6 s (100 k-points) and 8 s (64 k-points, spin-polarised) on 4 vCPUs (AMD EPYC).", "Our DFT code, r²SCAN+rVV10 relaxation (6 atoms, 64 k-points, 8 steps): 14 s on 4 vCPUs (AMD EPYC).", "Our DFT code, r²SCAN+rVV10 relaxation (6 atoms, 338 k-points, 5 steps): 8 s on 16 vCPUs (AMD EPYC).", "Our DFT code, r²SCAN+rVV10 single point with band energies, 2 runs (6 atoms, 169 k-points): 7 s (bands at 14 k-points) and 13 s (bands at 88 k-points) on 4 vCPUs (AMD EPYC).", "Our DFT code, r²SCAN+rVV10+SOC single point with band energies (6 atoms, 100 k-points, bands at 9 k-points): 5 s on 16 vCPUs (AMD EPYC).", "Together these used 6.7 vCPU-minutes."]}}